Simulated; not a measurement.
{"formula": "Cs7Au4At", "space_group": "Cm", "property": "electric field gradients and quadrupole couplings", "method": {"name": "r²SCAN", "program": "dft", "known_error": "These runs use's own PAW data, which differ from the ground state's."}, "notes": ["The gradients are for atoms at rest. Vzz is the tensor's principal value of largest size. A coupling is the size of eQVzz/h, for the isotope's tabulated quadrupole moment Q (Stone, IAEA, INDC(NDS)-0833, 2021). A site's number counts its element's sites in the structure's order.", "Spin–orbit coupling is left out, which can move the gradients at and beside Au and At. In our tests it moved some heavy elements' by next to nothing, and Bi's in Bi₂Se₃ by over half.", "We haven't compared a gradient at At with measurement, so the known error doesn't cover it.", "The remaining notes are on the crystal's structure and ground state.", "Nearly all the compounds of At from which the hull is built are copies of like elements' compounds, so a missing competing phase is likelier than usual.", "Spin–orbit coupling, left out unless a result names it, is strong in At. In our r²SCAN tests it raised four astatides' formation energies by 0.2 eV per At atom, lowered KAtF₄'s by as much, and narrowed the astatides' gaps by up to 0.9 eV."], "caution": "Some of these results are doubtful; see the notes after them.", "structure": {"cell": {"a": 17.482, "b": 4.98, "c": 15.588, "beta": 106.14}, "sites": [["Cs", "2a", 0, 0, 0], ["Cs", "2a", 0.0527, 0, 0.2862], ["Cs", "2a", 0.2565, 0, 0.898], ["Cs", "2a", 0.3665, 0, 0.3941], ["Cs", "2a", 0.4957, 0, 0.6959], ["Cs", "2a", 0.6718, 0, 0.5477], ["Cs", "2a", 0.7616, 0, 0.1414], ["Au", "2a", 0.016, 0, 0.515], ["Au", "2a", 0.4088, 0, 0.131], ["Au", "2a", 0.619, 0, 0.9264], ["Au", "2a", 0.7094, 0, 0.3423], ["At", "2a", 0.8486, 0, 0.7596]], "relaxed_in": "r²SCAN", "starting_structure": "a guess, made by putting other elements into another crystal's structure, with its cell estimated from like compounds, by learned potentials and a fit to DFT's volumes"}, "values": {"sites": {"Cs1": {"Vzz_1e21_V_per_m2": 4.03, "asymmetry": 0.42, "isotope": "133Cs", "quadrupole_coupling_size_MHz": 0.334, "highest_NQR_line_MHz": 0.07}, "Cs2": {"Vzz_1e21_V_per_m2": 4.74, "asymmetry": 0.34, "isotope": "133Cs", "quadrupole_coupling_size_MHz": 0.393, "highest_NQR_line_MHz": 0.083}, "Cs3": {"Vzz_1e21_V_per_m2": 4.04, "asymmetry": 0.82, "isotope": "133Cs", "quadrupole_coupling_size_MHz": 0.335, "highest_NQR_line_MHz": 0.067}, "Cs4": {"Vzz_1e21_V_per_m2": 7.3, "asymmetry": 0.19, "isotope": "133Cs", "quadrupole_coupling_size_MHz": 0.605, "highest_NQR_line_MHz": 0.129}, "Cs5": {"Vzz_1e21_V_per_m2": 2.14, "asymmetry": 0.91, "isotope": "133Cs", "quadrupole_coupling_size_MHz": 0.178, "highest_NQR_line_MHz": 0.035}, "Cs6": {"Vzz_1e21_V_per_m2": -4.5, "asymmetry": 0.47, "isotope": "133Cs", "quadrupole_coupling_size_MHz": 0.373, "highest_NQR_line_MHz": 0.078}, "Cs7": {"Vzz_1e21_V_per_m2": -3.94, "asymmetry": 0.65, "isotope": "133Cs", "quadrupole_coupling_size_MHz": 0.326, "highest_NQR_line_MHz": 0.067}, "Au1": {"Vzz_1e21_V_per_m2": -5.9, "asymmetry": 0.01, "Vzz_axis": "at 61° to its shortest bond (to Cs)", "isotope": "197Au", "quadrupole_coupling_size_MHz": 78.0, "highest_NQR_line_MHz": 39.0}, "Au2": {"Vzz_1e21_V_per_m2": -2.8, "asymmetry": 0.51, "Vzz_axis": "at 52° to its shortest bond (to Cs)", "isotope": "197Au", "quadrupole_coupling_size_MHz": 37.0, "highest_NQR_line_MHz": 19.3}, "Au3": {"Vzz_1e21_V_per_m2": -5.64, "asymmetry": 0.54, "Vzz_axis": "at 52° to its shortest bond (to Cs)", "isotope": "197Au", "quadrupole_coupling_size_MHz": 74.6, "highest_NQR_line_MHz": 39.1}, "Au4": {"Vzz_1e21_V_per_m2": 6.91, "asymmetry": 0.08, "Vzz_axis": "at 27° to its shortest bond (to Cs)", "isotope": "197Au", "quadrupole_coupling_size_MHz": 91.4, "highest_NQR_line_MHz": 45.8}, "At": {"Vzz_1e21_V_per_m2": -6.77, "asymmetry": 0.49}}}, "ground_state": {"method": "r²SCAN", "program": "dft", "energy_above_hull_meV_per_atom": 55, "magnetic_order": "none"}, "notes_on_the_results": {"notes": ["At Au2, a coarser mesh of k-points changes the gradient by 9%.", "By Löwdin's projections in the DFT code, Au1's d orbitals hold 9.83 electrons, and dxy + dx²−y² − (dxz + dyz)/2 − dz² is 0.00, with z along the axis of Vzz; Au3's d orbitals hold 9.82 electrons, and dxy + dx²−y² − (dxz + dyz)/2 − dz² is 0.00, with z along the axis of Vzz; Au4's d orbitals hold 9.81 electrons, and dxy + dx²−y² − (dxz + dyz)/2 − dz² is +0.02, with z along the axis of Vzz. These counts move charge from anions to cations, so they compare only between sites with like neighbours, and to about 0.03 electron. A positive imbalance makes Vzz more positive, but uneven p orbitals, which aren't counted, often outweigh it.", "The gradient at Au1, Au2, Au3 and Au4 is less sure than the known error says. Those of linear gold(I) were 11 to 38% too small, and those of square-planar gold(III) up to 1.9 mm/s off, most of all where the measured one is near zero.", "At Cs1, Cs2, Cs3, Cs4, Cs5, Cs6, Cs7 and At, a coarser mesh of k-points may change the gradient by up to a quarter, or by 0.04 × 10²¹ V/m² where it is small.", "Where the asymmetry is near 1, Vzz's sign and axis say little."]}, "run_times": {"this_property": ["r²SCAN single point with electric field gradients (12 atoms, 320 k-points): 94 s on 16 vCPUs (Intel Xeon).", "r²SCAN single point with electric field gradients on a coarser k-mesh as a check (12 atoms, 160 k-points): 4.5 min on 4 vCPUs (Intel Xeon).", "r²SCAN single point (12 atoms, 160 k-points): 77 s on 16 vCPUs (Intel Xeon).", "Together these used 64 vCPU-minutes."]}}